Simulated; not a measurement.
{"formula": "Mg6PdZn", "space_group": "I4/mmm", "property": "electric field gradients and quadrupole couplings", "method": {"name": "r²SCAN", "program": "our DFT code", "known_error": "In our tests on 74 crystals, 83 quadrupole couplings of various elements lay typically 10% from the measured ones, and within 25% four times in five, though small ones can be far off."}, "notes": ["The gradients are for atoms at rest. Vzz is the tensor's principal value of largest size. A coupling is the size of eQVzz/h, for the isotope's tabulated quadrupole moment Q (Stone, IAEA, INDC(NDS)-0833, 2021). A site's number counts its element's sites in the structure's order.", "The gradient at Pd is what is left of large parts that cancel. In our repeats of gradients over 0.3 × 10²¹ V/m² that passed our other checks, our DFT code's and VASP's sizes differed by over a quarter at 3 of 36 sites of Pd and 12 of 55 of Pt."], "caution": "Some of these results are doubtful; see the notes after them.", "values": {"sites": {"Mg1": {"Vzz_1e21_V_per_m2": 0.13, "asymmetry": 0.0, "isotope": "25Mg", "quadrupole_coupling_size_MHz": 0.645, "highest_NQR_line_MHz": 0.194}, "Mg2": {"Vzz_1e21_V_per_m2": -0.63, "asymmetry": 0.27, "isotope": "25Mg", "quadrupole_coupling_size_MHz": 3.05, "highest_NQR_line_MHz": 0.903}, "Pd": {"Vzz_1e21_V_per_m2": 0.46, "asymmetry": 0.0, "isotope": "105Pd", "quadrupole_coupling_size_MHz": 7.38, "highest_NQR_line_MHz": 2.21}, "Zn": {"Vzz_1e21_V_per_m2": 1.19, "asymmetry": 0.0, "Vzz_axis": "along c", "isotope": "67Zn", "quadrupole_coupling_size_MHz": 3.52, "highest_NQR_line_MHz": 1.06}}}, "structure": {"cell": {"a": 4.605, "c": 14.546}, "sites": [["Mg", "4e", 0, 0, 0.2474], ["Mg", "8g", 0, 0.5, 0.1057], ["Pd", "2a", 0, 0, 0], ["Zn", "2b", 0, 0, 0.5]], "relaxed_in": "r²SCAN", "starting_structure": "a calculated one from the Alexandria database"}, "ground_state": {"method": "r²SCAN", "program": "our DFT code", "energy_above_hull_meV_per_atom": 36, "magnetic_order": "none"}, "notes_on_the_results": {"notes": ["At Zn, a coarser mesh of k-points changes the gradient by 7%.", "At Mg1, Mg2 and Pd, a coarser mesh of k-points may change the gradient by up to a quarter, or by 0.04 × 10²¹ V/m² where it is small."]}, "run_times": {"this_property": ["Our DFT code, r²SCAN single point with electric field gradients (8 atoms, 2,700 k-points): 13 s on 16 vCPUs (AMD EPYC).", "Our DFT code, r²SCAN single point with electric field gradients (8 atoms, 1,200 k-points): 19 s on 4 vCPUs (AMD EPYC).", "Together these used 4.7 vCPU-minutes."]}}